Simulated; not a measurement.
{"formula": "TlCuZrTe2Se", "space_group": "Cmcm", "property": "orbital make-up of the electronic states", "method": {"name": "r²SCAN+rVV10, with Löwdin's projections of the states", "program": "our DFT code", "known_error": "In our tests on 61 crystals, our DFT code and VASP agreed within 0.05 eV on a centre and 1 point on a share nine times in ten, but another choice of orbitals often changes a share by 10 to 60% of itself, and typically moves a centre by 0.1 eV, or by 0.3 for an early metal's d and 0.7 for a metal's p."}, "notes": ["Our DFT code projects the states on free atoms' orbitals, made orthogonal by Löwdin's method, and our own script averages over energy, so counts and shares are approximate.", "A shell's centre is the mean energy of the middle 80% of its filled states, over all its element's atoms, and its marks are the means around their 10% and 90% points. Its count includes its share of the bonds, so a formally empty shell has one too.", "Energies are from the valence-band top, and states are counted down to −12 eV, or −17 for Tl 6s, Tl 6p, Zr 4d, Te 5s, Te 5p and Se 4p. A shell may have gaps between its marks, so its centre is a mean and needn't be a level. Weight in a distant band can pull a mark far out, and the centre too.", "The shares of the highest filled and the lowest empty state are means over any states that are degenerate with them. Those within 0.3 eV can differ, since a flatter band nearby can outweigh that state.", "The rest of the states lies in shells that aren't named, such as most elements' outer s, or in no orbital, as between the atoms. Most metals' empty p shells aren't projected on, so their neighbours' counts and shares take in part of that weight.", "These states are calculated without spin–orbit coupling, which would split Se 4p, Te 5p and Tl 6p, and could mix or swap the make-up of the band edges.", "The remaining notes are on the crystal's structure and ground state.", "r²SCAN+rVV10 puts Cu's and Ag's filled d levels too high, so such a compound's gap is typically 0.6 to 1.1 eV too narrow, and can close."], "structure": {"cell": {"a": 4.006, "b": 15.09, "c": 10.346}, "sites": [["Tl", "4c", 0, 0.2652, 0.25], ["Cu", "4c", 0, 0.532, 0.25], ["Zr", "4a", 0, 0, 0], ["Te", "8f", 0, 0.3643, 0.552], ["Se", "4c", 0, 0.9397, 0.25]], "relaxed_in": "r²SCAN+rVV10", "starting_structure": "a calculated one from the Open Quantum Materials Database"}, "values": {"filled_shells": {"Tl 6s": {"electrons_per_atom": 1.9, "centre_eV": -5.37, "lower_mark_eV": -6.9, "upper_mark_eV": -2.1}, "Tl 6p": {"electrons_per_atom": 1.1, "centre_eV": null, "lower_mark_eV": null, "upper_mark_eV": -1.5}, "Cu 3d": {"electrons_per_atom": 9.7, "centre_eV": -2.76, "lower_mark_eV": -4.0, "upper_mark_eV": -1.4}, "Zr 4d": {"electrons_per_atom": 2.9, "centre_eV": -3.14, "lower_mark_eV": null, "upper_mark_eV": -1.2}, "Te 5s": {"electrons_per_atom": 1.8, "centre_eV": -11.42, "lower_mark_eV": -12.0, "upper_mark_eV": -8.3}, "Te 5p": {"electrons_per_atom": 4.5, "centre_eV": -2.84, "lower_mark_eV": -5.2, "upper_mark_eV": -1.0}, "Se 4p": {"electrons_per_atom": 4.7, "centre_eV": -3.71, "lower_mark_eV": -5.6, "upper_mark_eV": -1.1}}, "shares_within_0.3_eV_of_the_valence_band_top_percent": {"Te 5p": 46, "Se 4p": 23, "Cu 3d": 20, "Zr 4d": 7, "Tl 6p": 2, "the rest": 1}, "shares_within_0.3_eV_of_the_conduction_band_bottom_percent": {"Zr 4d": 74, "Te 5p": 13, "Tl 6p": 2, "Cu 3d": 2, "Se 4p": 1, "Te 5s": 1, "Tl 6s": 1, "the rest": 5}, "shares_of_the_highest_filled_state_percent": {"Te 5p": 52, "Se 4p": 25, "Cu 3d": 19, "Tl 6p": 3, "the rest": 1}, "shares_of_the_lowest_empty_state_percent": {"Zr 4d": 85, "Te 5p": 5, "Tl 6p": 4, "Cu 3d": 1, "the rest": 4}}, "ground_state": {"method": "r²SCAN+rVV10", "program": "our DFT code", "energy_above_hull_meV_per_atom": 0, "magnetic_order": "none"}, "notes_on_the_results": {"notes": ["Part of Tl 6p lies far down, among the s bands, which pull its lower mark down to −12.3 eV, and can pull its centre too, which comes out at −5.35 eV, so neither is given as a value.", "Part of Zr 4d lies far down, among the s bands, which pull its lower mark down to −8.0 eV, so that isn't given as a value."]}, "run_times": {"this_property": ["Our DFT code, r²SCAN+rVV10 single point with density of states (12 atoms, 324 k-points, 1,176-point k-mesh for the density of states): 41 s on 16 vCPUs (AMD EPYC)."]}}